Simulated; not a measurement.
{"step": "Si–H → bare Si + H in a nearby bond", "site": "a dangling bond on Si, backed by three C", "place": "0.7 Å into the 4H-SiC from interface 1, the Si face, (0001), of 4H-SiC under nitrided SiO₂", "stack": "nitrided SiO₂ on the polar faces of 4H-SiC", "series": ["H that leaves one passivated site, to end in a nearby bond (at H183, a dangling bond on Si, backed by three C) in a stack of nitrided SiO₂ on the polar faces of 4H-SiC, by the charge", "the step X–H → bare X + H in a nearby bond (X is the site's own atom), at the dangling bonds in a stack of nitrided SiO₂ on the polar faces of 4H-SiC"], "model": "The clean cell has 283 atoms and is 11.1 × 11.1 Å in the plane. It repeats 15 Å of 4H-SiC and 12 Å of amorphous SiO₂, with no vacuum. In the plane the 4H-SiC has r²SCAN's lattice constant (a = 3.078 Å). The film is one small, fully bonded network of about 2.3 g/cm³, which stands in for the glass. It has five N atoms near interface 1, but its band edges and permittivity are taken as the pure oxide's. Interface 1 has six Si–O and five Si–N bonds to the film, with one C adatom on three Si. Interface 2 has three C–Si and three C–O bonds to the film, with eight threefold N atoms in place of C. The cell is one of 48 networks that were annealed by switching bonds under a model of springs, with three H atoms on chosen sorts of site. The learned potential PET-MAD relaxed the lowest, and r²SCAN chose among eight for a low energy, a clean gap, a small field in the channel and a usual density. The cell was aged until 47 anneals and pushes with PET-MAD proposed nothing that r²SCAN put 0.01 eV lower. r²SCAN then relaxed its atoms and its period. A real interface has many local structures, and this is only one.", "method": "Plane-wave PAW DFT in our DFT code, with waves that fade out about a cutoff of 510 eV and end at 561, the one k-point (¼, ¼, ¼) and 0.01 eV of Gaussian smearing. A model of springs sketched routes for this step, with its possible partners and the sides from which they meet. A learned potential followed those, and proposed 2 routes. The meta-GGA r²SCAN took a single point at each one's top, and relaxed the ends of each, with all atoms free in a fixed lattice. It ran a climbing-image nudged elastic band of five inner images on 1 of them. The screened hybrid HSE06 then relaxed that route's ends and band again. The values in the double range-separated hybrid HISS are single points on HSE06's structures. The values in the GGA RPBE are single points on r²SCAN's structures. The periodic images of each stage's fitted dipole are removed by this study's own model of layered dielectrics. Every functional's start, top and end were solved with a search for lower electronic states. This is one step at one site of one model, and another mechanism can be lower. The energies have no vibrations, tunnelling or temperature.", "known_errors": "Against 10 measured activation energies of H₂'s reaction with dangling bonds and of the H's loss, with zero-point terms, HSE06 was 0.35 eV off on average (16% of their size). That missed our marks, but beat predicting no change between like cases. The others' mean misses were: HISS 0.36 eV (17%), r²SCAN 0.39 eV (18%). At the Si and Ge of a channel, its barriers counted from H₂ in the gas were on average 0.33 eV too low (21%), and its energies to free an H atom 0.48 eV too high (18%). Some of the measured barriers count from H₂ dissolved in the oxide, which could move that first error by 0.1 eV (6%) either way. Those are all in Si, SiGe, SiC or SiO₂, and no other material's, passivant's or step's energy was checked. In 162 cases drawn at random, a wider search from another seed found a top over 0.1 eV lower in r²SCAN for 11, by up to 1.05 eV (65% of its barrier). In 124 cases, VASP's r²SCAN barrier on the same structures differed by 0.01 eV on average (0.9%).", "notes": ["In HSE06 and r²SCAN H284 ends on C161 alone, and not midway in a bond."], "conventions": "The reaction energy is the end's less the start's. Each is this route's own local minimum, with the reactants or the products side by side, and their lowest form can lie well under it. Atoms keep their numbers in the clean stack, but for added ones and the site's own H, which follow those, and z runs across the layers. Each near atom is given in one periodic image, so a bond may cross the cell's edge. An IAO charge is an atom's charge in our DFT code's intrinsic atomic orbitals.", "bonds_in_HSE06": {"broken": ["Si177–H284"], "formed": ["C161–H284"]}, "barrier_eV": {"HSE06": 4.34, "HISS": 4.55, "r²SCAN": 4.34, "RPBE": 4.22}, "reverse_barrier_eV": {"HSE06": 0.39, "HISS": 0.36, "r²SCAN": 0.34, "RPBE": 0.41}, "reaction_energy_eV": {"HSE06": 3.95, "HISS": 4.18, "r²SCAN": 4.0, "RPBE": 3.82}, "agreement_of_the_functionals": {"spread_of_the_barrier": "0.33 eV, or 8% of HSE06's barrier", "all_give_the_reaction_energy_one_sign": true}, "paths": {"HSE06": {"distance_along_it_angstrom": [0.0, 0.9, 1.72, 2.13, 3.08, 3.89, 4.89], "uncorrected_energy_eV": [0.0, 1.02, 3.37, 3.45, 4.25, 4.34, 3.95], "lengths_angstrom": {"C161–Si173": [1.92, 1.92, 1.9, 1.91, 2.26, 2.35, 1.92], "C161–H284": [2.73, 2.11, 1.35, 1.16, 1.12, 1.12, 1.11], "Si173–H284": [3.45, 2.72, 2.32, 2.15, 1.74, 1.69, 2.03], "Si177–H284": [1.48, 1.46, 1.56, 1.76, 2.39, 2.84, 3.4]}}, "r²SCAN": {"distance_along_it_angstrom": [0.0, 0.92, 1.74, 2.28, 3.08, 3.98, 4.9], "uncorrected_energy_eV": [0.0, 1.1, 3.34, 3.68, 4.27, 4.34, 4.0], "lengths_angstrom": {"C161–Si173": [1.92, 1.92, 1.9, 1.95, 2.33, 2.34, 1.93], "C161–H284": [2.73, 2.07, 1.35, 1.15, 1.12, 1.12, 1.11], "Si173–H284": [3.45, 2.7, 2.31, 2.04, 1.72, 1.69, 2.03], "Si177–H284": [1.48, 1.45, 1.56, 1.83, 2.37, 2.88, 3.36]}}}, "hydrogen's_vibrations_in_r²SCAN": {"moving_atoms_with_all_others_held": ["H284"], "harmonic_modes_per_cm": {"start": [774, 806, 2190], "top": [394, 1305, 2658], "end": [802, 953, 2689]}, "note": "The top's unstable mode needs atoms that are held here, so it isn't among these, and the top's zero-point term keeps a mode too many.", "zero_point_energy_to_add_eV": {"barrier": {"H": 0.036, "D": 0.026}, "reverse_barrier": {"H": -0.005, "D": -0.004}, "reaction_energy": {"H": 0.042, "D": 0.03}}}, "rates": {"about": "Estimates as (kT/h) exp(−barrier/kT), with any zero-point term above, and with no entropy or tunnelling. They are for atoms that already lie as at that end, so the supply of a reactant isn't in them. A barrier under 0.15 eV has none, nor has a path with no top between its ends, or an end that is held or that lies over a dip. The isotope ratio is from the harmonic partition functions of the modes above. An error of 0.1 eV is a factor of 18 at 125 °C, and of 6 at 400 °C.", "forward at 125 °C": {"log10_per_second": {"HSE06": -42.5, "HISS": -45.1, "r²SCAN": -42.5, "RPBE": -41.0}, "spread_in_decades": 4.1, "rate_over_that_with_D_for_every_moving_H": 0.7}, "forward at 400 °C": {"log10_per_second": {"HSE06": -19.6, "HISS": -21.2, "r²SCAN": -19.6, "RPBE": -18.7}, "spread_in_decades": 2.5, "rate_over_that_with_D_for_every_moving_H": 0.8}, "reverse at 125 °C": {"log10_per_second": {"HSE06": 8.0, "HISS": 8.4, "r²SCAN": 8.7, "RPBE": 7.8}, "spread_in_decades": 0.9, "rate_over_that_with_D_for_every_moving_H": 1.0}, "reverse at 400 °C": {"log10_per_second": {"HSE06": 10.3, "HISS": 10.5, "r²SCAN": 10.6, "RPBE": 10.1}, "spread_in_decades": 0.5, "rate_over_that_with_D_for_every_moving_H": 1.0}}, "electrons_in_HSE06": {"gap of 4H-SiC, eV": 3.13, "start": {"iao_charges": {"H284": -0.11, "Si177": 0.9, "C161": -1.06, "Si173": 1.27}}, "top": {"iao_charges": {"H284": 0.15, "Si177": 0.27, "C161": -0.91, "Si173": 1.35}, "localised orbitals over the valence edge of 4H-SiC": [{"eV": 1.56, "spin": "both", "filling": 1.0, "largest_shares": {"Si177": 0.56}}]}, "end": {"iao_charges": {"H284": 0.23, "Si177": 0.41, "C161": -1.03, "Si173": 1.3}, "localised orbitals over the valence edge of 4H-SiC": [{"eV": 1.0, "spin": "both", "filling": 1.0, "largest_shares": {"Si177": 0.52, "C164": 0.08, "C163": 0.08}}]}}, "ends_in_HSE06": {"start": [{"atom": "H284", "bonds_angstrom": {"Si177": 1.48}}, {"atom": "Si177", "bonds_angstrom": {"H284": 1.48, "C163": 1.894, "C161": 1.897, "C164": 1.9}, "bond_angles_degrees": [107.4, 108.7, 109.3, 110.0, 110.1, 111.3]}, {"atom": "C161", "bonds_angstrom": {"Si174": 1.872, "Si177": 1.897, "Si173": 1.919, "Si146": 1.921}, "bond_angles_degrees": [105.6, 106.1, 110.5, 110.7, 111.4, 112.2]}, {"atom": "Si173", "bonds_angstrom": {"O241": 1.664, "C158": 1.883, "C155": 1.894, "C161": 1.919}, "bond_angles_degrees": [104.1, 106.0, 106.4, 108.0, 113.3, 119.2]}], "end": [{"atom": "H284", "bonds_angstrom": {"C161": 1.112}}, {"atom": "Si177", "bonds_angstrom": {"C163": 1.973, "C164": 1.98, "C161": 2.288}, "bond_angles_degrees": [100.4, 101.6, 101.7]}, {"atom": "C161", "bonds_angstrom": {"H284": 1.112, "Si174": 1.882, "Si173": 1.924, "Si146": 1.957, "Si177": 2.288}}, {"atom": "Si173", "bonds_angstrom": {"O241": 1.645, "C158": 1.87, "C155": 1.9, "C161": 1.924}, "bond_angles_degrees": [99.7, 106.9, 107.0, 107.7, 114.0, 121.7]}]}, "near_atoms_in_HSE06_angstrom": {"start": {"H284": [2.63, 0.98, 1.72], "C161": [0.88, 0.44, -0.31], "Si173": [0.47, -1.32, 0.33], "Si174": [-0.4, 1.7, 0.2], "C155": [-1.26, -1.78, -0.3], "C156": [-2.12, 1.2, -0.35], "Si146": [0.9, 0.47, -2.23], "O255": [-0.6, 1.66, 1.83], "Si171": [-2.52, -0.55, 0.36], "O241": [0.47, -1.61, 1.97], "Si177": [2.62, 0.98, 0.24], "C128": [-0.8, -0.01, -2.86], "C158": [1.82, -2.45, -0.33], "Si140": [-1.24, -1.74, -2.23], "Si141": [-2.1, 1.21, -2.24], "C163": [3.92, -0.22, -0.42], "C164": [3.03, 2.73, -0.39], "Si176": [3.58, -1.95, 0.2], "Si204": [0.93, -2.79, 3.01], "Si170": [1.34, -4.16, 0.27], "Si148": [3.91, -0.24, -2.29], "Si149": [3.04, 2.72, -2.27], "O232": [3.88, -1.83, 1.81], "Si179": [-5.5, 0.3, 0.23], "Si180": [4.72, 3.27, 0.22], "N186": [5.43, 0.5, 1.94], "O251": [4.46, 3.46, 1.85]}, "top, those over 0.1 Å from the start": {"H284": [0.0, 0.0, 0.0], "C161": [0.87, 0.58, -0.39], "Si173": [0.44, -1.58, 0.4], "Si174": [-0.43, 1.84, 0.18], "O241": [0.41, -1.7, 2.02], "Si177": [2.61, 0.96, 0.56]}, "end, those over 0.1 Å from the start": {"H284": [-0.25, 0.04, -0.86], "C161": [0.69, 0.37, -0.36], "Si177": [2.7, 1.0, 0.54]}}, "run_times": ["r²SCAN relaxation in our DFT code (283 atoms): 42 s on 16 vCPUs (AMD EPYC).", "r²SCAN single point with a search for lower states in our DFT code, 4 runs (283 atoms): 96 to 316 s each on 16 vCPUs (AMD EPYC, AMD EPYC 9755, Intel Xeon).", "sketches of the reaction's routes from a model of springs: 5 s on 2 vCPUs (AMD EPYC).", "searches for saddles and their ends with a learned potential, and not DFT (283 atoms): 29 s on one shared H100.", "r²SCAN single point in our DFT code, 2 runs (283 atoms): 60 to 87 s each on 16 vCPUs (AMD EPYC 9755, Intel Xeon 6975P-C).", "r²SCAN relaxation of a reaction's end in our DFT code, 4 runs (283 atoms): 96 to 148 s each on 16 vCPUs (AMD EPYC 9755, Intel Xeon 6975P-C).", "r²SCAN elastic band in our DFT code (283 atoms): 1,242 s on 16 vCPUs (Intel Xeon 6975P-C).", "HSE06 relaxation in our DFT code (283 atoms): 272 s on 16 vCPUs (AMD EPYC).", "HSE06 single point with a search for lower states in our DFT code, 4 runs (283 atoms): 31 to 34 s each on one H100.", "HSE06 relaxation of a reaction's end in our DFT code, 2 runs (283 atoms): 278 to 398 s each on 16 vCPUs (AMD EPYC, Intel Xeon).", "HSE06 elastic band in our DFT code (283 atoms): 4,630 s on 32 vCPUs (AMD EPYC 9755).", "HISS single point with a search for lower states in our DFT code, 3 runs (283 atoms): 46 to 47 s each on one H100.", "HISS single point with a search for lower states in our DFT code (283 atoms): 56 s on one H200.", "RPBE single point with a search for lower states in our DFT code, 4 runs (283 atoms): 99 to 127 s each on 16 vCPUs (AMD EPYC, Intel Xeon).", "r²SCAN displacements of hydrogen in our DFT code, 3 runs (283 atoms): 134 to 283 s each on 16 vCPUs (AMD EPYC, AMD EPYC 9755, Intel Xeon)."]}